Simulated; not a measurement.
{"formula": "Ca4SbPO", "space_group": "I4mm", "property": "elastic stiffness", "method": {"name": "r²SCAN, from the stresses under strains of about 1% with the atoms relaxed, at 0 K", "program": "dft", "known_error": "In our tests of r²SCAN on semiconductors and insulators without moments, the bulk modulus was typically 6% from the measured one (167 crystals), and the shear modulus 4%, mostly too high (57)."}, "notes": ["The constants are the independent ones, in Voigt's notation, with x along a and y in the plane of a and b.", "The first three moduli are a polycrystal's, as Hill's means of Reuss's and Voigt's bounds, and they give the sound speeds and the Debye temperature. The hydrostatic bulk modulus is a single crystal's, in the limit of zero pressure. The minimum conductivity is Cahill's estimate of what vibrations alone would carry in the same solid fully disordered, at high temperature, and isn't the crystal's.", "An elastically stable crystal can still have unstable vibrations.", "The values leave out spin–orbit coupling.", "The remaining notes are on the crystal's structure and ground state.", "The gap in r²SCAN is typically 20 to 30% too narrow, by our tests.", "With spin–orbit coupling a gap in r²SCAN is usually too narrow, so it needn't be nearer the real one than the gap without."], "structure": {"cell": {"a": 4.565, "c": 16.026}, "sites": [["Ca", "2a", 0, 0, 0], ["Ca", "2a", 0, 0, 0.3506], ["Ca", "4b", 0, 0.5, 0.1572], ["Sb", "2a", 0, 0, 0.8033], ["P", "2a", 0, 0, 0.5309], ["O", "2a", 0, 0, 0.1444]], "relaxed_in": "r²SCAN", "starting_structure": "a calculated one from the Open Quantum Materials Database"}, "values": {"bulk_modulus_GPa": 55.7, "shear_modulus_GPa": 40.0, "young_modulus_GPa": 96.8, "poisson_ratio": 0.21, "elastically_stable": true, "elastic_constants_GPa": {"C11": 119, "C12": 29.7, "C13": 27.5, "C33": 95.7, "C44": 37.0, "C66": 43.6}, "density_g_per_cm3": 3.27, "hydrostatic_bulk_modulus_GPa": 55.4, "bulk_modulus_bounds_GPa": [55.4, 56.0], "shear_modulus_bounds_GPa": [39.8, 40.2], "universal_anisotropy_index": 0.05, "bulk_over_shear_modulus": 1.39, "young_moduli_along_x_y_z_GPa": [107, 107, 85.5], "linear_compressibilities_along_x_y_z_per_TPa": [5.35, 5.35, 7.37], "longitudinal_sound_speed_km_per_s": 5.77, "transverse_sound_speed_km_per_s": 3.5, "mean_sound_speed_km_per_s": 3.86, "debye_temperature_K": 400, "minimum_lattice_thermal_conductivity_W_per_m_K": 0.86}, "ground_state": {"method": "r²SCAN", "program": "dft", "energy_above_hull_meV_per_atom": 5, "magnetic_order": "none"}, "run_times": {"this_property": ["r²SCAN relaxation in a fixed cell for the elastic constants, 2 runs (7 atoms, 147 k-points, 4 steps): 14 to 38 s each on 16 vCPUs.", "r²SCAN relaxation in a fixed cell for the elastic constants, 3 runs (7 atoms, 147 k-points): from 17 s (3 steps) to 41 s (5 steps) on 4 vCPUs (AMD EPYC), summing to 96 s.", "Together these used 20 vCPU-minutes."]}}